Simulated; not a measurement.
{"formula": "C10H12N2O2", "space_group": "P-1", "property": "band gap under pressure", "method": {"name": "r²SCAN+rVV10, from cells of slightly less and more volume with the shape and atoms relaxed, at 0 K", "program": "dft", "known_error": "In our tests of r²SCAN on nine mostly stiff crystals without moments, the gap's dE/d ln V was on average 1.0 eV from the measured one and its dE/dP 7 meV per GPa, though a soft crystal's error per GPa can be many times that."}, "notes": ["Its molecules, chains or layers are only weakly bound to one another, so the modulus, and any slope per GPa, is rough.", "The remaining notes are on the crystal's structure and ground state.", "In a crystal of molecules, the gap in r²SCAN+rVV10 was typically 35 to 45% narrower than by G₀W₀ in our tests."], "caution": "Some of these results are doubtful; see the notes after them.", "values": {"gap_slope_with_pressure_meV_per_GPa": -66.9, "gap_slope_with_log_volume_eV": 0.87, "least_direct_gap_slope_with_log_volume_eV": 1.1, "hydrostatic_bulk_modulus_GPa": 13.0}, "structure": {"cell": {"a": 5.254, "b": 7.996, "c": 11.089, "alpha": 78.23, "beta": 77.26, "gamma": 90.31}, "sites": [["C", "2i", 0.0307, 0.2768, 0.3428], ["C", "2i", 0.1342, 0.7071, 0.2845], ["C", "2i", 0.2586, 0.1973, 0.2831], ["C", "2i", 0.2724, 0.3728, 0.9498], ["C", "2i", 0.3063, 0.6331, 0.3707], ["C", "2i", 0.2972, 0.9495, 0.8344], ["C", "2i", 0.3408, 0.2314, 0.1499], ["C", "2i", 0.3774, 0.9864, 0.7032], ["C", "2i", 0.4019, 0.0865, 0.354], ["C", "2i", 0.4378, 0.8426, 0.9081], ["H", "2i", 0.072, 0.3247, 0.6718], ["H", "2i", 0.0941, 0.6583, 0.7167], ["H", "2i", 0.1884, 0.6573, 0.1986], ["H", "2i", 0.1311, 0.4579, 0.9157], ["H", "2i", 0.1219, 1.0032, 0.8803], ["H", "2i", 0.1629, 0.8466, 0.2616], ["H", "2i", 0.2691, 0.2546, 0.9152], ["H", "2i", 0.2692, 0.072, 0.6466], ["H", "2i", 0.3476, 0.5864, 0.5541], ["H", "2i", 0.3323, 0.0572, 0.4557], ["H", "2i", 0.374, 0.8167, 1.01], ["H", "2i", 0.467, 0.4356, 0.9151], ["O", "2i", 0.1976, 0.3403, 0.0848], ["O", "2i", 0.5057, 0.5584, 0.3342], ["N", "2i", 0.0203, 0.7277, 0.5374], ["N", "2i", 0.2398, 0.6496, 0.4927]], "relaxed_in": "r²SCAN+rVV10", "starting_structure": "a measured one from the Crystallography Open Database"}, "ground_state": {"method": "r²SCAN+rVV10", "program": "dft", "energy_above_hull_meV_per_atom": 220, "band_gap_eV": 2.77, "magnetic_order": "none"}, "notes_on_the_results": {"notes": ["With 2% less and more volume (steps of 0.02 in ln V), and the shape and atoms relaxed, the pressure changes by +0.28 and −0.24 GPa, which is a bulk modulus of 13.0 GPa. Each 1% of volume changes a by 0.33%, b by 0.46% and c by 0.27%, and the angles too.", "The r²SCAN+rVV10 gap changes by −18 meV when squeezed and by +17 meV when stretched, so dE/d ln V is 0.87 eV and dE/dP is −66.9 meV per GPa.", "The least direct gap changes by −23 meV when squeezed and by +22 meV when stretched, so its dE/d ln V is 1.10 eV and its dE/dP is −84.7 meV per GPa.", "A slope of under 1 eV in the volume is within the method's error, so even its sign is unsure.", "The remaining notes are on the crystal's structure and ground state.", "Its volume ends 9% smaller than in the measured structure from which it began. The calculation leaves out thermal and zero-point expansion."]}, "run_times": {"this_property": ["r²SCAN+rVV10 relaxation in a fixed cell, 11 runs (52 atoms, 96 k-points): from 13 s (1 step) to 74 s (10 steps) on 16 vCPUs, summing to 8.5 min.", "r²SCAN+rVV10 single point with band energies, 3 runs (52 atoms, 24 k-points, bands at 77 k-points): 11 to 13 s each on 16 vCPUs (AMD EPYC), summing to 36 s.", "Together these used 2.4 vCPU-hours."]}}